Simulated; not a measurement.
{"formula": "Zn2NI", "space_group": "Pnma", "property": "dielectric response", "method": {"name": "r²SCAN perturbation theory, at 0 K", "program": "dft", "known_error": "In our tests against measurements, in r²SCAN, electronic permittivities of main-group and closed-shell compounds were typically 4% too high (65 crystals), and static ones from 20 to 40 were 16% off (20, mostly measured at room temperature)."}, "notes": ["The indices and the reflectance, at normal incidence, hold well below the gap and above the vibrations, and the polarisability is by Clausius and Mossotti's relation. A single permittivity is a mean over directions, and the single index and the reflectance follow from the mean electronic permittivity. The principal indices are listed lowest first, and the birefringence is their spread.", "Tensors have x along a and y in the plane of a and b, and a Born tensor is that of the atom at its site's listed position, with a row for each direction of the field. An element's sites are numbered in the structure's order.", "The listed frequencies are harmonic, at Γ and transverse, with each degenerate set given once. Stability away from Γ wasn't calculated.", "The values leave out spin–orbit coupling.", "The remaining notes are on the crystal's structure and ground state.", "The gap in r²SCAN is typically 20 to 30% too narrow, by our tests.", "With spin–orbit coupling a gap in r²SCAN is usually too narrow, so it needn't be nearer the real one than the gap without."], "caution": "Some of these results are doubtful; see the notes after them.", "values": {"static_permittivity": 21.5, "electronic_permittivity": 5.93, "ionic_permittivity": 15.5, "refractive_index": 2.44, "principal_refractive_indices": [2.396, 2.44, 2.472], "birefringence": 0.077, "reflectance_below_the_gap": 0.175, "electronic_polarisability_Å3_per_formula_unit": 11.8, "static_permittivity_tensor": [[13.1, 0, 0], [0, 31.7, 0], [0, 0, 19.5]], "electronic_permittivity_tensor": [[5.74, 0, 0], [0, 6.11, 0], [0, 0, 5.95]], "born_charges_e": [{"site": "Zn1", "mean": 2.0, "tensor": [[1.78, 0.14, -0.41], [0.24, 2.28, 0.12], [-0.38, 0.14, 1.93]]}, {"site": "Zn2", "mean": 2.21, "tensor": [[2.17, 0, -0.06], [0, 2.13, 0], [-0.04, 0, 2.32]]}, {"site": "N", "mean": -2.49, "tensor": [[-2.49, 0, -0.2], [0, -2.52, 0], [0.19, 0, -2.45]]}, {"site": "I", "mean": -1.71, "tensor": [[-1.45, 0, -0.05], [0, -1.89, 0], [-0.08, 0, -1.8]]}], "infrared_active_frequencies_cm-1": [16, 51, 55, 67, 71, 83, 90, 100, 108, 129, 129, 179, 179, 179, 266, 346, 573, 611, 652, 656, 682], "permittivity_that_each_adds": [0.91, 7.2, 0.1, 4.02, 1.23, 0.74, 0.0, 0.02, 0.0, 0.03, 0.01, 0.2, 0.17, 0.12, 0.02, 0.01, 0.19, 0.0, 0.24, 0.09, 0.23], "other_optical_frequencies_cm-1": [24, 36, 52, 55, 68, 76, 80, 83, 90, 100, 102, 102, 109, 131, 145, 151, 255, 543, 551, 596, 608, 619, 630, 673], "highest_polar_longitudinal_frequency_cm-1": 720}, "structure": {"cell": {"a": 6.378, "b": 6.252, "c": 7.952}, "sites": [["Zn", "4a", 0, 0, 0], ["Zn", "4c", 0.1564, 0.25, 0.2992], ["N", "4c", 0.4434, 0.25, 0.3734], ["I", "4c", 0.4174, 0.25, 0.8827]], "relaxed_in": "r²SCAN", "starting_structure": "a calculated one from the Materials Project"}, "ground_state": {"method": "r²SCAN", "program": "dft", "energy_above_hull_meV_per_atom": 0, "magnetic_order": "none"}, "notes_on_the_results": {"notes": ["Of the 15.5 that the ions add to the mean permittivity, 7.20 comes from the vibration at 51 cm⁻¹ (kinetic energy 50% Zn and 49% I) and 4.02 from that at 67 cm⁻¹ (51% I and 48% Zn). The lowest vibration that adds 0.1 or more is at 16 cm⁻¹ (99% Zn), and adds 0.91. The polar vibrations' mean frequency, weighted by what each adds and taken over inverse squares, is 45 cm⁻¹.", "The lowest optical vibration's kinetic energy is 99% Zn, and the highest one's 82% N and 18% Zn.", "The lowest frequency is too near zero to tell whether the crystal would distort, since for such a vibration a real one under 20 cm⁻¹ can't be told from an imaginary one.", "The structure's symmetry forbids piezoelectricity."]}, "run_times": {"this_property": ["r²SCAN DFPT Γ-point phonons, permittivity and Born charges with their ground state (16 atoms, 54 k-points, further k-points of its own for the field's response): 71 s on 16 vCPUs (AMD EPYC).", "r²SCAN DFPT Γ-point phonons with their ground state (16 atoms, 200 k-points): 1.8 min on 16 vCPUs (AMD EPYC).", "Together these used 47 vCPU-minutes."]}}